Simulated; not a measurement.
{"material": "amorphous Zr₀.₆Ga₀.₄O₁.₈ on 4H-SiC", "family": "amorphous insulators on GaN and silicon carbide", "design": {"channel": "4H-SiC", "host": "Zr", "guest": "Ga", "share": 0.4, "nitrogen": 0}, "what": "one periodic stack of amorphous Zr₀.₆Ga₀.₄O₁.₈ and 4H-SiC(0001), with two interfaces", "formula": "Ga14Zr21C120H24O75Si120", "method": "Quenched from the melt with the learned potential PET-MAD, and partly relaxed in r²SCAN with the channel's inner planes held. The barriers use this stack's line-up, HSE06 edges for the channel, and dielectric-dependent PBE0 edges for the vibrating glass. The channel is two mirrored halves, whose backs are capped with hydrogen and face each other across a gap.", "check_against_measurements": {"summary": "Barriers for holes were compared with 18 photoemission values from three groups, mostly of simple oxides on GaN. A change of insulator within one group's values was 0.63 eV off, against 1.03 eV for predicting no change, but among the metal oxides alone it was hardly better than predicting no change. Barriers for electrons failed the same check (1.6 eV off, no better than no change), and oxynitrides, the interface's own dipole and the other properties are unchecked.", "properties": {"barrier for holes": {"bar": "missed, with an error in a change of 0.63 eV, where 0.5 was allowed and predicting no change gives 1.03", "least_change_taken_as_resolved": "0.65 eV"}}, "failed": {"barrier for electrons": "an error in a change of 1.63 eV, against a bar of 0.50 and 1.60 for predicting no change"}}, "known_limit": "Against 12 measured cases on GaN and SiC, ten of this method's conduction edges were within about 0.8 eV, as often high as low. MgO's was about 3 eV too low, and that of an oxide of Al and Ti 1.5 eV too high. So a change in the barrier for electrons between insulators was no better than predicting none.", "caveats": ["By our own rule, a cell is partly crystallised if its cations' strongest Bragg peak is over half a perfect crystal's. Glassy ones have 0.15 to 0.4 of it, and some lie between.", "The hybrid's gaps of these glasses can miss those of real films by about 2 eV either way. Silica's is 9.9 eV against a measured 8.9 (Afanas'ev and Stesmans, 2000), and MgO's barriers on GaN are 2.3 eV for holes and 0.1 for electrons, against a measured 1.2 and 2.8 (Supardan and colleagues, 2019)."], "quench_ps": 13.8, "partly_crystallised": false, "strongest_bragg_peak_of_the_cations": 0.287, "barriers_ev": {"electrons": 0.521, "holes": 1.865}, "r2scan_gap_at_one_k_point_ev": 2.487, "largest_force_left_ev_angstrom": 0.112, "structure_from_learned_potential": {"lattice_angstrom": [[9.228, 5.328, 0.0], [-9.228, 5.328, 0.0], [0.0, 0.0, 45.588]], "sites_fractional": [["Si", 0.9964, 0.4983, 0.6019], ["Si", 0.1711, 0.8326, 0.6002], ["Si", 0.0022, 0.001, 0.6014], ["Si", 0.1647, 0.336, 0.5996], ["Si", 0.3349, 0.6695, 0.6011], ["Si", 0.3371, 0.1714, 0.6019], ["Si", 0.5013, 0.5031, 0.5995], ["Si", 0.6689, 0.836, 0.6011], ["Si", 0.5041, 0.005, 0.6014], ["Si", 0.669, 0.3368, 0.6012], ["Si", 0.8383, 0.6701, 0.6014], ["Si", 0.8351, 0.1695, 0.6024], ["C", 0.1665, 0.6642, 0.5876], ["C", 0.3362, 0.0037, 0.5879], ["C", 0.1688, 0.1691, 0.5879], ["C", 0.3337, 0.5026, 0.5868], ["C", 0.5019, 0.8364, 0.5876], ["C", 0.5017, 0.3359, 0.5872], ["C", 0.6699, 0.6698, 0.5876], ["C", 0.8352, 0.0023, 0.5882], ["C", 0.6698, 0.17, 0.5876], ["C", 0.8343, 0.5027, 0.5872], ["C", 0.004, 0.8355, 0.5872], ["C", 0.9984, 0.3342, 0.5871], ["Si", 0.1663, 0.6657, 0.546], ["Si", 0.3339, 0.001, 0.5461], ["Si", 0.1671, 0.1668, 0.5461], ["Si", 0.3332, 0.5006, 0.5456], ["Si", 0.5003, 0.834, 0.546], ["Si", 0.5002, 0.3334, 0.5458], ["Si", 0.6675, 0.6673, 0.5459], ["Si", 0.8335, 0.0005, 0.5463], ["Si", 0.6674, 0.1672, 0.5462], ["Si", 0.8335, 0.5004, 0.546], ["Si", 0.0006, 0.8335, 0.5459], ["Si", 0.9991, 0.3333, 0.5459], ["C", 0.1667, 0.5, 0.5322], ["C", 0.3333, 0.8333, 0.5322], ["C", 0.1667, 1.0, 0.5322], ["C", 0.3333, 0.3333, 0.5322], ["C", 0.5, 0.6667, 0.5322], ["C", 0.5, 0.1667, 0.5322], ["C", 0.6667, 0.5, 0.5322], ["C", 0.8333, 0.8333, 0.5322], ["C", 0.6667, 1.0, 0.5322], ["C", 0.8333, 0.3333, 0.5322], ["C", 0.0, 0.6667, 0.5322], ["C", 0.0, 0.1667, 0.5322], ["Si", 0.1667, 0.5, 0.4907], ["Si", 0.3333, 0.8333, 0.4907], ["Si", 0.1667, 1.0, 0.4907], ["Si", 0.3333, 0.3333, 0.4907], ["Si", 0.5, 0.6667, 0.4907], ["Si", 0.5, 0.1667, 0.4907], ["Si", 0.6667, 0.5, 0.4907], ["Si", 0.8333, 0.8333, 0.4907], ["Si", 0.6667, 1.0, 0.4907], ["Si", 0.8333, 0.3333, 0.4907], ["Si", 0.0, 0.6667, 0.4907], ["Si", 0.0, 0.1667, 0.4907], ["C", 0.1667, 0.6667, 0.4768], ["C", 0.3333, 0.0, 0.4768], ["C", 0.1667, 0.1667, 0.4768], ["C", 0.3333, 0.5, 0.4768], ["C", 0.5, 0.8333, 0.4768], ["C", 0.5, 0.3333, 0.4768], ["C", 0.6667, 0.6667, 0.4768], ["C", 0.8333, 0.0, 0.4768], ["C", 0.6667, 0.1667, 0.4768], ["C", 0.8333, 0.5, 0.4768], ["C", 0.0, 0.8333, 0.4768], ["C", 0.0, 0.3333, 0.4768], ["Si", 0.1667, 0.6667, 0.4354], ["Si", 0.3333, 0.0, 0.4354], ["Si", 0.1667, 0.1667, 0.4354], ["Si", 0.3333, 0.5, 0.4354], ["Si", 0.5, 0.8333, 0.4354], ["Si", 0.5, 0.3333, 0.4354], ["Si", 0.6667, 0.6667, 0.4354], ["Si", 0.8333, 0.0, 0.4354], ["Si", 0.6667, 0.1667, 0.4354], ["Si", 0.8333, 0.5, 0.4354], ["Si", 0.0, 0.8333, 0.4354], ["Si", 0.0, 0.3333, 0.4354], ["C", 1.0, 0.5, 0.4217], ["C", 0.1667, 0.8333, 0.4217], ["C", 0.0, 0.0, 0.4217], ["C", 0.1667, 0.3333, 0.4217], ["C", 0.3333, 0.6667, 0.4217], ["C", 0.3333, 0.1667, 0.4217], ["C", 0.5, 0.5, 0.4217], ["C", 0.6667, 0.8333, 0.4217], ["C", 0.5, 1.0, 0.4217], ["C", 0.6667, 0.3333, 0.4217], ["C", 0.8333, 0.6667, 0.4217], ["C", 0.8333, 0.1667, 0.4217], ["Si", 1.0, 0.5, 0.3802], ["Si", 0.1667, 0.8333, 0.3802], ["Si", 0.0, 0.0, 0.3802], ["Si", 0.1667, 0.3333, 0.3802], ["Si", 0.3333, 0.6667, 0.3802], ["Si", 0.3333, 0.1667, 0.3802], ["Si", 0.5, 0.5, 0.3802], ["Si", 0.6667, 0.8333, 0.3802], ["Si", 0.5, 1.0, 0.3802], ["Si", 0.6667, 0.3333, 0.3802], ["Si", 0.8333, 0.6667, 0.3802], ["Si", 0.8333, 0.1667, 0.3802], ["C", 0.1667, 0.6667, 0.3664], ["C", 0.3333, 0.0, 0.3664], ["C", 0.1667, 0.1667, 0.3664], ["C", 0.3333, 0.5, 0.3664], ["C", 0.5, 0.8333, 0.3664], ["C", 0.5, 0.3333, 0.3664], ["C", 0.6667, 0.6667, 0.3664], ["C", 0.8333, 0.0, 0.3664], ["C", 0.6667, 0.1667, 0.3664], ["C", 0.8333, 0.5, 0.3664], ["C", 0.0, 0.8333, 0.3664], ["C", 0.0, 0.3333, 0.3664], ["H", 0.1667, 0.6667, 0.3429], ["H", 0.3333, 0.0, 0.3429], ["H", 0.1667, 0.1667, 0.3429], ["H", 0.3333, 0.5, 0.3429], ["H", 0.5, 0.8333, 0.3429], ["H", 0.5, 0.3333, 0.3429], ["H", 0.6667, 0.6667, 0.3429], ["H", 0.8333, 0.0, 0.3429], ["H", 0.6667, 0.1667, 0.3429], ["H", 0.8333, 0.5, 0.3429], ["H", 0.0, 0.8333, 0.3429], ["H", 0.0, 0.3333, 0.3429], ["Si", 0.9966, 0.5014, 0.9981], ["Si", 0.1672, 0.8374, 0.9993], ["Si", 0.9997, 0.0011, 0.0004], ["Si", 0.1674, 0.3366, 0.9994], ["Si", 0.3329, 0.6691, 0.9989], ["Si", 0.3378, 0.1713, 0.0002], ["Si", 0.4995, 0.5056, 0.0002], ["Si", 0.6665, 0.8381, 0.9986], ["Si", 0.4992, 0.0018, 0.9992], ["Si", 0.6672, 0.3375, 0.0007], ["Si", 0.8353, 0.6725, 0.0001], ["Si", 0.8337, 0.1705, 0.9999], ["C", 0.1658, 0.6682, 0.0123], ["C", 0.334, 0.0032, 0.0135], ["C", 0.1677, 0.169, 0.0129], ["C", 0.3323, 0.5031, 0.0135], ["C", 0.4993, 0.8347, 0.0131], ["C", 0.501, 0.3382, 0.014], ["C", 0.6677, 0.6716, 0.0129], ["C", 0.8336, 0.0023, 0.0135], ["C", 0.666, 0.1694, 0.0133], ["C", 0.8335, 0.5041, 0.0137], ["C", 0.0006, 0.8362, 0.0141], ["C", 0.0013, 0.3373, 0.013], ["Si", 0.1665, 0.6667, 0.0544], ["Si", 0.3335, 0.0005, 0.055], ["Si", 0.1668, 0.167, 0.055], ["Si", 0.3329, 0.5007, 0.055], ["Si", 0.4998, 0.8334, 0.0548], ["Si", 0.5002, 0.3341, 0.0554], ["Si", 0.6669, 0.6677, 0.0549], ["Si", 0.8331, 0.0001, 0.055], ["Si", 0.6663, 0.1669, 0.055], ["Si", 0.8336, 0.5008, 0.0551], ["Si", 0.0001, 0.8337, 0.0553], ["Si", 0.0004, 0.3344, 0.0547], ["C", 0.1667, 0.5, 0.0689], ["C", 0.3333, 0.8333, 0.0689], ["C", 0.1667, 1.0, 0.0689], ["C", 0.3333, 0.3333, 0.0689], ["C", 0.5, 0.6667, 0.0689], ["C", 0.5, 0.1667, 0.0689], ["C", 0.6667, 0.5, 0.0689], ["C", 0.8333, 0.8333, 0.0689], ["C", 0.6667, 1.0, 0.0689], ["C", 0.8333, 0.3333, 0.0689], ["C", 0.0, 0.6667, 0.0689], ["C", 0.0, 0.1667, 0.0689], ["Si", 0.1667, 0.5, 0.1105], ["Si", 0.3333, 0.8333, 0.1105], ["Si", 0.1667, 1.0, 0.1105], ["Si", 0.3333, 0.3333, 0.1105], ["Si", 0.5, 0.6667, 0.1105], ["Si", 0.5, 0.1667, 0.1105], ["Si", 0.6667, 0.5, 0.1105], ["Si", 0.8333, 0.8333, 0.1105], ["Si", 0.6667, 1.0, 0.1105], ["Si", 0.8333, 0.3333, 0.1105], ["Si", 0.0, 0.6667, 0.1105], ["Si", 0.0, 0.1667, 0.1105], ["C", 0.1667, 0.6667, 0.1243], ["C", 0.3333, 0.0, 0.1243], ["C", 0.1667, 0.1667, 0.1243], ["C", 0.3333, 0.5, 0.1243], ["C", 0.5, 0.8333, 0.1243], ["C", 0.5, 0.3333, 0.1243], ["C", 0.6667, 0.6667, 0.1243], ["C", 0.8333, 0.0, 0.1243], ["C", 0.6667, 0.1667, 0.1243], ["C", 0.8333, 0.5, 0.1243], ["C", 0.0, 0.8333, 0.1243], ["C", 0.0, 0.3333, 0.1243], ["Si", 0.1667, 0.6667, 0.1657], ["Si", 0.3333, 0.0, 0.1657], ["Si", 0.1667, 0.1667, 0.1657], ["Si", 0.3333, 0.5, 0.1657], ["Si", 0.5, 0.8333, 0.1657], ["Si", 0.5, 0.3333, 0.1657], ["Si", 0.6667, 0.6667, 0.1657], ["Si", 0.8333, 0.0, 0.1657], ["Si", 0.6667, 0.1667, 0.1657], ["Si", 0.8333, 0.5, 0.1657], ["Si", 0.0, 0.8333, 0.1657], ["Si", 0.0, 0.3333, 0.1657], ["C", 1.0, 0.5, 0.1794], ["C", 0.1667, 0.8333, 0.1794], ["C", 0.0, 0.0, 0.1794], ["C", 0.1667, 0.3333, 0.1794], ["C", 0.3333, 0.6667, 0.1794], ["C", 0.3333, 0.1667, 0.1794], ["C", 0.5, 0.5, 0.1794], ["C", 0.6667, 0.8333, 0.1794], ["C", 0.5, 1.0, 0.1794], ["C", 0.6667, 0.3333, 0.1794], ["C", 0.8333, 0.6667, 0.1794], ["C", 0.8333, 0.1667, 0.1794], ["Si", 1.0, 0.5, 0.2209], ["Si", 0.1667, 0.8333, 0.2209], ["Si", 0.0, 0.0, 0.2209], ["Si", 0.1667, 0.3333, 0.2209], ["Si", 0.3333, 0.6667, 0.2209], ["Si", 0.3333, 0.1667, 0.2209], ["Si", 0.5, 0.5, 0.2209], ["Si", 0.6667, 0.8333, 0.2209], ["Si", 0.5, 1.0, 0.2209], ["Si", 0.6667, 0.3333, 0.2209], ["Si", 0.8333, 0.6667, 0.2209], ["Si", 0.8333, 0.1667, 0.2209], ["C", 0.1667, 0.6667, 0.2348], ["C", 0.3333, 0.0, 0.2348], ["C", 0.1667, 0.1667, 0.2348], ["C", 0.3333, 0.5, 0.2348], ["C", 0.5, 0.8333, 0.2348], ["C", 0.5, 0.3333, 0.2348], ["C", 0.6667, 0.6667, 0.2348], ["C", 0.8333, 0.0, 0.2348], ["C", 0.6667, 0.1667, 0.2348], ["C", 0.8333, 0.5, 0.2348], ["C", 0.0, 0.8333, 0.2348], ["C", 0.0, 0.3333, 0.2348], ["H", 0.1667, 0.6667, 0.2582], ["H", 0.3333, 0.0, 0.2582], ["H", 0.1667, 0.1667, 0.2582], ["H", 0.3333, 0.5, 0.2582], ["H", 0.5, 0.8333, 0.2582], ["H", 0.5, 0.3333, 0.2582], ["H", 0.6667, 0.6667, 0.2582], ["H", 0.8333, 0.0, 0.2582], ["H", 0.6667, 0.1667, 0.2582], ["H", 0.8333, 0.5, 0.2582], ["H", 0.0, 0.8333, 0.2582], ["H", 0.0, 0.3333, 0.2582], ["O", 0.4836, 0.2397, 0.7967], ["O", 0.0649, 0.973, 0.7017], ["Ga", 0.306, 0.1037, 0.7841], ["Zr", 0.0071, 0.3611, 0.6711], ["O", 0.3131, 0.9716, 0.6805], ["Ga", 0.8752, 0.8486, 0.7259], ["O", 0.4932, 0.5064, 0.9642], ["Zr", 0.0936, 0.6037, 0.8131], ["O", 0.17, 0.3534, 0.6909], ["O", 0.9305, 0.1179, 0.8056], ["O", 0.7387, 0.8524, 0.6996], ["Zr", 0.3187, 0.3485, 0.663], ["O", 0.9185, 0.1552, 0.6916], ["O", 0.8419, 0.1708, 0.6386], ["O", 0.6274, 0.3881, 0.7482], ["O", 0.9769, 0.4951, 0.9624], ["O", 0.3497, 0.1888, 0.6384], ["O", 0.7003, 0.5784, 0.6967], ["O", 0.1813, 0.0807, 0.8146], ["Zr", 0.1146, 0.2296, 0.8249], ["O", 0.9313, 0.0262, 0.7441], ["O", 0.6489, 0.9835, 0.9109], ["O", 0.8415, 0.8603, 0.9087], ["O", 0.9782, 0.4811, 0.6376], ["O", 0.1081, 0.4235, 0.813], ["Ga", 0.4961, 0.1371, 0.6644], ["O", 0.4834, 0.6651, 0.9123], ["Ga", 0.8488, 0.6515, 0.8418], ["Ga", 0.1438, 0.8964, 0.8264], ["Zr", 0.1742, 0.162, 0.935], ["O", 0.0013, 0.9971, 0.9635], ["O", 0.278, 0.9232, 0.7926], ["O", 0.8525, 0.6763, 0.6373], ["Ga", 0.3068, 0.7804, 0.6716], ["O", 0.4465, 0.5011, 0.7504], ["O", 0.31, 0.6866, 0.7959], ["O", 0.7184, 0.5749, 0.8058], ["Zr", 0.5232, 0.4256, 0.7158], ["Zr", 0.5497, 0.7359, 0.7292], ["O", 0.1699, 0.5217, 0.9004], ["O", 0.0078, 0.1563, 0.9165], ["O", 0.1652, 0.8453, 0.9639], ["Zr", 0.2507, 0.4955, 0.7732], ["O", 0.9948, 0.8443, 0.8555], ["Ga", 0.507, 0.6791, 0.6583], ["Ga", 0.001, 0.9761, 0.8828], ["O", 0.492, 0.8116, 0.6847], ["O", 0.3459, 0.6763, 0.6374], ["Zr", 0.4656, 0.8555, 0.9313], ["O", 0.2221, 0.8279, 0.7307], ["Ga", 0.5085, 0.3623, 0.9445], ["Zr", 0.6689, 0.659, 0.9037], ["Zr", 0.6554, 0.2184, 0.7295], ["O", 0.7164, 0.7359, 0.7543], ["Zr", 0.5277, 0.4291, 0.7871], ["Zr", 0.1061, 0.1798, 0.7202], ["Ga", 0.8428, 0.6938, 0.7765], ["O", 0.3273, 0.3895, 0.8011], ["Zr", 0.0566, 0.6255, 0.7245], ["O", 0.0977, 0.3048, 0.7532], ["Ga", 0.9067, 0.1511, 0.7686], ["O", 0.5121, 0.0123, 0.6373], ["O", 0.9878, 0.7372, 0.8044], ["O", 0.937, 0.7211, 0.7411], ["O", 0.6645, 0.8339, 0.6377], ["O", 0.6678, 0.4771, 0.9189], ["O", 0.8478, 0.6813, 0.9632], ["O", 0.6675, 0.849, 0.9625], ["O", 0.7889, 0.2124, 0.7558], ["O", 0.0715, 0.1456, 0.8631], ["O", 0.1283, 0.9782, 0.9124], ["Ga", 0.8341, 0.5132, 0.943], ["O", 0.9489, 0.5518, 0.8494], ["O", 0.3516, 0.1891, 0.9637], ["O", 0.9752, 0.6903, 0.6861], ["O", 0.6676, 0.3406, 0.6368], ["O", 0.1768, 0.3377, 0.9629], ["O", 0.695, 0.6346, 0.8636], ["O", 0.3207, 0.239, 0.6991], ["O", 0.5805, 0.3052, 0.6886], ["O", 0.832, 0.1672, 0.9646], ["O", 0.6653, 0.3514, 0.9643], ["O", 0.4543, 0.0718, 0.7409], ["O", 0.4474, 0.5377, 0.6878], ["Zr", 0.2942, 0.5039, 0.9302], ["Zr", 0.8155, 0.0232, 0.9353], ["O", 0.4909, 0.5096, 0.6356], ["O", 0.1599, 0.3407, 0.6358], ["O", 0.2037, 0.7711, 0.8445], ["O", 0.966, 0.6615, 0.9143], ["O", 0.2337, 0.1208, 0.7484], ["Zr", 0.1255, 0.6732, 0.886], ["Ga", 0.2784, 0.0196, 0.7198], ["Ga", 0.0207, 0.8242, 0.9398], ["O", 0.5699, 0.8977, 0.7514], ["O", 0.0659, 0.5585, 0.766], ["O", 0.1653, 0.6066, 0.6876], ["O", 0.3322, 0.6566, 0.74], ["O", 0.3358, 0.6652, 0.962], ["Zr", 0.3676, 0.8445, 0.7635], ["O", 0.0055, 0.9921, 0.6371], ["O", 0.349, 0.3454, 0.918], ["O", 0.8811, 0.4125, 0.6981], ["Zr", 0.7281, 0.0056, 0.6732], ["Zr", 0.055, 0.8686, 0.6635], ["Zr", 0.7889, 0.5031, 0.6698], ["O", 0.6328, 0.106, 0.6902], ["O", 0.4903, 0.9914, 0.9637], ["O", 0.1791, 0.8234, 0.6361], ["O", 0.3042, 0.8216, 0.9056]]}, "structure_after_r2scan": {"lattice_angstrom": [[9.228, 5.328, 0.0], [-9.228, 5.328, 0.0], [0.0, 0.0, 45.588]], "sites_fractional": [["Si", 0.9949, 0.494, 0.6025], ["Si", 0.1681, 0.8309, 0.6004], ["Si", 0.9974, 0.9966, 0.6019], ["Si", 0.1643, 0.3325, 0.5997], ["Si", 0.334, 0.6665, 0.6018], ["Si", 0.3332, 0.1665, 0.6015], ["Si", 0.499, 0.498, 0.599], ["Si", 0.6664, 0.8309, 0.6007], ["Si", 0.5034, 0.0009, 0.6012], ["Si", 0.6664, 0.3328, 0.601], ["Si", 0.8343, 0.6643, 0.6014], ["Si", 0.834, 0.1654, 0.6026], ["C", 0.1652, 0.662, 0.5885], ["C", 0.3348, 1.0, 0.588], ["C", 0.1648, 0.1645, 0.5879], ["C", 0.3323, 0.4998, 0.587], ["C", 0.5001, 0.8323, 0.5876], ["C", 0.4993, 0.3317, 0.587], ["C", 0.6677, 0.6653, 0.5874], ["C", 0.8322, 0.9985, 0.588], ["C", 0.669, 0.1671, 0.5877], ["C", 0.8332, 0.499, 0.5874], ["C", 0.0003, 0.8319, 0.5875], ["C", 0.9979, 0.3312, 0.5875], ["Si", 0.1661, 0.6652, 0.5464], ["Si", 0.3338, 0.0003, 0.5462], ["Si", 0.1661, 0.1659, 0.5462], ["Si", 0.3328, 0.5002, 0.5457], ["Si", 0.4999, 0.8332, 0.5461], ["Si", 0.4998, 0.3328, 0.5458], ["Si", 0.6672, 0.6665, 0.5458], ["Si", 0.833, 1.0, 0.5462], ["Si", 0.6675, 0.1668, 0.5462], ["Si", 0.8335, 0.4999, 0.5461], ["Si", 0.9999, 0.8331, 0.546], ["Si", 0.999, 0.3328, 0.546], ["C", 0.1667, 0.5, 0.5322], ["C", 0.3333, 0.8333, 0.5322], ["C", 0.1667, 1.0, 0.5322], ["C", 0.3333, 0.3333, 0.5322], ["C", 0.5, 0.6667, 0.5322], ["C", 0.5, 0.1667, 0.5322], ["C", 0.6667, 0.5, 0.5322], ["C", 0.8333, 0.8333, 0.5322], ["C", 0.6667, 1.0, 0.5322], ["C", 0.8333, 0.3333, 0.5322], ["C", 0.0, 0.6667, 0.5322], ["C", 0.0, 0.1667, 0.5322], ["Si", 0.1667, 0.5, 0.4907], ["Si", 0.3333, 0.8333, 0.4907], ["Si", 0.1667, 1.0, 0.4907], ["Si", 0.3333, 0.3333, 0.4907], ["Si", 0.5, 0.6667, 0.4907], ["Si", 0.5, 0.1667, 0.4907], ["Si", 0.6667, 0.5, 0.4907], ["Si", 0.8333, 0.8333, 0.4907], ["Si", 0.6667, 1.0, 0.4907], ["Si", 0.8333, 0.3333, 0.4907], ["Si", 0.0, 0.6667, 0.4907], ["Si", 0.0, 0.1667, 0.4907], ["C", 0.1667, 0.6667, 0.4768], ["C", 0.3333, 0.0, 0.4768], ["C", 0.1667, 0.1667, 0.4768], ["C", 0.3333, 0.5, 0.4768], ["C", 0.5, 0.8333, 0.4768], ["C", 0.5, 0.3333, 0.4768], ["C", 0.6667, 0.6667, 0.4768], ["C", 0.8333, 0.0, 0.4768], ["C", 0.6667, 0.1667, 0.4768], ["C", 0.8333, 0.5, 0.4768], ["C", 0.0, 0.8333, 0.4768], ["C", 0.0, 0.3333, 0.4768], ["Si", 0.1667, 0.6667, 0.4354], ["Si", 0.3333, 0.0, 0.4354], ["Si", 0.1667, 0.1667, 0.4354], ["Si", 0.3333, 0.5, 0.4354], ["Si", 0.5, 0.8333, 0.4354], ["Si", 0.5, 0.3333, 0.4354], ["Si", 0.6667, 0.6667, 0.4354], ["Si", 0.8333, 0.0, 0.4354], ["Si", 0.6667, 0.1667, 0.4354], ["Si", 0.8333, 0.5, 0.4354], ["Si", 0.0, 0.8333, 0.4354], ["Si", 0.0, 0.3333, 0.4354], ["C", 1.0, 0.5, 0.4217], ["C", 0.1667, 0.8333, 0.4217], ["C", 0.0, 0.0, 0.4217], ["C", 0.1667, 0.3333, 0.4217], ["C", 0.3333, 0.6667, 0.4217], ["C", 0.3333, 0.1667, 0.4217], ["C", 0.5, 0.5, 0.4217], ["C", 0.6667, 0.8333, 0.4217], ["C", 0.5, 1.0, 0.4217], ["C", 0.6667, 0.3333, 0.4217], ["C", 0.8333, 0.6667, 0.4217], ["C", 0.8333, 0.1667, 0.4217], ["Si", 1.0, 0.5, 0.3802], ["Si", 0.1667, 0.8333, 0.3802], ["Si", 0.0, 0.0, 0.3802], ["Si", 0.1667, 0.3333, 0.3802], ["Si", 0.3333, 0.6667, 0.3802], ["Si", 0.3333, 0.1667, 0.3802], ["Si", 0.5, 0.5, 0.3802], ["Si", 0.6667, 0.8333, 0.3802], ["Si", 0.5, 1.0, 0.3802], ["Si", 0.6667, 0.3333, 0.3802], ["Si", 0.8333, 0.6667, 0.3802], ["Si", 0.8333, 0.1667, 0.3802], ["C", 0.1667, 0.6667, 0.3664], ["C", 0.3333, 0.0, 0.3664], ["C", 0.1667, 0.1667, 0.3664], ["C", 0.3333, 0.5, 0.3664], ["C", 0.5, 0.8333, 0.3664], ["C", 0.5, 0.3333, 0.3664], ["C", 0.6667, 0.6667, 0.3664], ["C", 0.8333, 0.0, 0.3664], ["C", 0.6667, 0.1667, 0.3664], ["C", 0.8333, 0.5, 0.3664], ["C", 0.0, 0.8333, 0.3664], ["C", 0.0, 0.3333, 0.3664], ["H", 0.1667, 0.6667, 0.3429], ["H", 0.3333, 0.0, 0.3429], ["H", 0.1667, 0.1667, 0.3429], ["H", 0.3333, 0.5, 0.3429], ["H", 0.5, 0.8333, 0.3429], ["H", 0.5, 0.3333, 0.3429], ["H", 0.6667, 0.6667, 0.3429], ["H", 0.8333, 0.0, 0.3429], ["H", 0.6667, 0.1667, 0.3429], ["H", 0.8333, 0.5, 0.3429], ["H", 0.0, 0.8333, 0.3429], ["H", 0.0, 0.3333, 0.3429], ["Si", 0.9955, 0.4987, 0.9986], ["Si", 0.1676, 0.8351, 0.0001], ["Si", 0.9991, 0.9998, 0.0006], ["Si", 0.167, 0.3344, 0.9997], ["Si", 0.3326, 0.6667, 0.9993], ["Si", 0.3367, 0.1689, 0.0005], ["Si", 0.4987, 0.5029, 0.0005], ["Si", 0.666, 0.8362, 0.9987], ["Si", 0.4981, 0.9992, 0.9994], ["Si", 0.6662, 0.3354, 0.001], ["Si", 0.8357, 0.6705, 0.0003], ["Si", 0.8329, 0.1679, 1.0], ["C", 0.1655, 0.6659, 0.0126], ["C", 0.334, 0.0016, 0.0138], ["C", 0.1673, 0.1673, 0.0132], ["C", 0.3321, 0.5013, 0.0138], ["C", 0.499, 0.8329, 0.0133], ["C", 0.5003, 0.336, 0.0142], ["C", 0.6676, 0.6696, 0.0128], ["C", 0.8329, 0.0006, 0.0137], ["C", 0.6654, 0.1675, 0.0132], ["C", 0.8326, 0.5021, 0.014], ["C", 0.0006, 0.8349, 0.0142], ["C", 0.0005, 0.3348, 0.0131], ["Si", 0.1664, 0.6661, 0.0546], ["Si", 0.3335, 0.0003, 0.0551], ["Si", 0.1666, 0.1666, 0.055], ["Si", 0.3328, 0.5003, 0.0551], ["Si", 0.4997, 0.833, 0.0548], ["Si", 0.5, 0.3337, 0.0554], ["Si", 0.6669, 0.6674, 0.0548], ["Si", 0.833, 0.9997, 0.055], ["Si", 0.6662, 0.1665, 0.0549], ["Si", 0.8334, 0.5005, 0.0552], ["Si", 1.0, 0.8335, 0.0553], ["Si", 0.0003, 0.3338, 0.0548], ["C", 0.1667, 0.5, 0.0689], ["C", 0.3333, 0.8333, 0.0689], ["C", 0.1667, 1.0, 0.0689], ["C", 0.3333, 0.3333, 0.0689], ["C", 0.5, 0.6667, 0.0689], ["C", 0.5, 0.1667, 0.0689], ["C", 0.6667, 0.5, 0.0689], ["C", 0.8333, 0.8333, 0.0689], ["C", 0.6667, 1.0, 0.0689], ["C", 0.8333, 0.3333, 0.0689], ["C", 0.0, 0.6667, 0.0689], ["C", 0.0, 0.1667, 0.0689], ["Si", 0.1667, 0.5, 0.1105], ["Si", 0.3333, 0.8333, 0.1105], ["Si", 0.1667, 1.0, 0.1105], ["Si", 0.3333, 0.3333, 0.1105], ["Si", 0.5, 0.6667, 0.1105], ["Si", 0.5, 0.1667, 0.1105], ["Si", 0.6667, 0.5, 0.1105], ["Si", 0.8333, 0.8333, 0.1105], ["Si", 0.6667, 1.0, 0.1105], ["Si", 0.8333, 0.3333, 0.1105], ["Si", 0.0, 0.6667, 0.1105], ["Si", 0.0, 0.1667, 0.1105], ["C", 0.1667, 0.6667, 0.1243], ["C", 0.3333, 0.0, 0.1243], ["C", 0.1667, 0.1667, 0.1243], ["C", 0.3333, 0.5, 0.1243], ["C", 0.5, 0.8333, 0.1243], ["C", 0.5, 0.3333, 0.1243], ["C", 0.6667, 0.6667, 0.1243], ["C", 0.8333, 0.0, 0.1243], ["C", 0.6667, 0.1667, 0.1243], ["C", 0.8333, 0.5, 0.1243], ["C", 0.0, 0.8333, 0.1243], ["C", 0.0, 0.3333, 0.1243], ["Si", 0.1667, 0.6667, 0.1657], ["Si", 0.3333, 0.0, 0.1657], ["Si", 0.1667, 0.1667, 0.1657], ["Si", 0.3333, 0.5, 0.1657], ["Si", 0.5, 0.8333, 0.1657], ["Si", 0.5, 0.3333, 0.1657], ["Si", 0.6667, 0.6667, 0.1657], ["Si", 0.8333, 0.0, 0.1657], ["Si", 0.6667, 0.1667, 0.1657], ["Si", 0.8333, 0.5, 0.1657], ["Si", 0.0, 0.8333, 0.1657], ["Si", 0.0, 0.3333, 0.1657], ["C", 1.0, 0.5, 0.1794], ["C", 0.1667, 0.8333, 0.1794], ["C", 0.0, 0.0, 0.1794], ["C", 0.1667, 0.3333, 0.1794], ["C", 0.3333, 0.6667, 0.1794], ["C", 0.3333, 0.1667, 0.1794], ["C", 0.5, 0.5, 0.1794], ["C", 0.6667, 0.8333, 0.1794], ["C", 0.5, 1.0, 0.1794], ["C", 0.6667, 0.3333, 0.1794], ["C", 0.8333, 0.6667, 0.1794], ["C", 0.8333, 0.1667, 0.1794], ["Si", 1.0, 0.5, 0.2209], ["Si", 0.1667, 0.8333, 0.2209], ["Si", 0.0, 0.0, 0.2209], ["Si", 0.1667, 0.3333, 0.2209], ["Si", 0.3333, 0.6667, 0.2209], ["Si", 0.3333, 0.1667, 0.2209], ["Si", 0.5, 0.5, 0.2209], ["Si", 0.6667, 0.8333, 0.2209], ["Si", 0.5, 1.0, 0.2209], ["Si", 0.6667, 0.3333, 0.2209], ["Si", 0.8333, 0.6667, 0.2209], ["Si", 0.8333, 0.1667, 0.2209], ["C", 0.1667, 0.6667, 0.2348], ["C", 0.3333, 0.0, 0.2348], ["C", 0.1667, 0.1667, 0.2348], ["C", 0.3333, 0.5, 0.2348], ["C", 0.5, 0.8333, 0.2348], ["C", 0.5, 0.3333, 0.2348], ["C", 0.6667, 0.6667, 0.2348], ["C", 0.8333, 0.0, 0.2348], ["C", 0.6667, 0.1667, 0.2348], ["C", 0.8333, 0.5, 0.2348], ["C", 0.0, 0.8333, 0.2348], ["C", 0.0, 0.3333, 0.2348], ["H", 0.1667, 0.6667, 0.2582], ["H", 0.3333, 0.0, 0.2582], ["H", 0.1667, 0.1667, 0.2582], ["H", 0.3333, 0.5, 0.2582], ["H", 0.5, 0.8333, 0.2582], ["H", 0.5, 0.3333, 0.2582], ["H", 0.6667, 0.6667, 0.2582], ["H", 0.8333, 0.0, 0.2582], ["H", 0.6667, 0.1667, 0.2582], ["H", 0.8333, 0.5, 0.2582], ["H", 0.0, 0.8333, 0.2582], ["H", 0.0, 0.3333, 0.2582], ["O", 0.4815, 0.1951, 0.7976], ["O", 0.0744, 0.947, 0.7016], ["Ga", 0.3057, 0.0638, 0.783], ["Zr", 0.0159, 0.3453, 0.6703], ["O", 0.3318, 0.9468, 0.6822], ["Ga", 0.8833, 0.8242, 0.7261], ["O", 0.49, 0.5006, 0.9645], ["Zr", 0.0975, 0.5703, 0.8124], ["O", 0.1775, 0.3385, 0.6915], ["O", 0.9379, 0.083, 0.805], ["O", 0.7568, 0.8278, 0.6975], ["Zr", 0.3218, 0.3343, 0.6624], ["O", 0.9341, 0.1358, 0.6908], ["O", 0.8445, 0.164, 0.639], ["O", 0.624, 0.3463, 0.7484], ["O", 0.9742, 0.4899, 0.9632], ["O", 0.3357, 0.1789, 0.6375], ["O", 0.7033, 0.5442, 0.6986], ["O", 0.1866, 0.0464, 0.815], ["Zr", 0.1201, 0.1967, 0.8246], ["O", 0.939, 0.0026, 0.7432], ["O", 0.6477, 0.9813, 0.9117], ["O", 0.8371, 0.851, 0.9069], ["O", 0.9746, 0.4711, 0.6384], ["O", 0.1131, 0.3917, 0.8128], ["Ga", 0.5089, 0.102, 0.6681], ["O", 0.4855, 0.6594, 0.9124], ["Ga", 0.8535, 0.6206, 0.8412], ["Ga", 0.1478, 0.8628, 0.8263], ["Zr", 0.1697, 0.1545, 0.935], ["O", 0.9997, 0.9968, 0.964], ["O", 0.2691, 0.8792, 0.7912], ["O", 0.8435, 0.6636, 0.6378], ["Ga", 0.3133, 0.7571, 0.6753], ["O", 0.4542, 0.4671, 0.7511], ["O", 0.316, 0.6514, 0.7956], ["O", 0.7165, 0.5338, 0.8048], ["Zr", 0.523, 0.3908, 0.7156], ["Zr", 0.5561, 0.7057, 0.7281], ["O", 0.1689, 0.5099, 0.9014], ["O", 0.0091, 0.1581, 0.9169], ["O", 0.1693, 0.8412, 0.9648], ["Zr", 0.2617, 0.4634, 0.7734], ["O", 0.0147, 0.8092, 0.8591], ["Ga", 0.5099, 0.662, 0.6579], ["Ga", 0.0025, 0.9449, 0.8822], ["O", 0.4992, 0.7857, 0.6864], ["O", 0.3474, 0.6692, 0.6385], ["Zr", 0.4658, 0.8511, 0.9317], ["O", 0.2235, 0.79, 0.7291], ["Ga", 0.5056, 0.3575, 0.9446], ["Zr", 0.6667, 0.6509, 0.9012], ["Zr", 0.651, 0.1765, 0.7316], ["O", 0.7229, 0.7157, 0.7543], ["Zr", 0.5291, 0.3847, 0.787], ["Zr", 0.1134, 0.1585, 0.7191], ["Ga", 0.8396, 0.6654, 0.7769], ["O", 0.3296, 0.3513, 0.8012], ["Zr", 0.0452, 0.5909, 0.7239], ["O", 0.1034, 0.2768, 0.7533], ["Ga", 0.9133, 0.1232, 0.7684], ["O", 0.5179, 0.0015, 0.6369], ["O", 0.9801, 0.7109, 0.8059], ["O", 0.9425, 0.6972, 0.7424], ["O", 0.6644, 0.8216, 0.6373], ["O", 0.6658, 0.4773, 0.9194], ["O", 0.8517, 0.6777, 0.9635], ["O", 0.6669, 0.847, 0.9626], ["O", 0.793, 0.1849, 0.7577], ["O", 0.0741, 0.1151, 0.8632], ["O", 0.1242, 0.966, 0.914], ["Ga", 0.8318, 0.5064, 0.9433], ["O", 0.9523, 0.521, 0.8485], ["O", 0.3492, 0.1852, 0.964], ["O", 0.9737, 0.6673, 0.6861], ["O", 0.6661, 0.337, 0.6366], ["O", 0.1775, 0.3341, 0.9634], ["O", 0.7063, 0.6212, 0.8617], ["O", 0.3257, 0.2204, 0.6981], ["O", 0.5901, 0.2707, 0.6903], ["O", 0.8304, 0.1612, 0.9646], ["O", 0.6632, 0.3494, 0.9645], ["O", 0.4482, 0.0324, 0.7424], ["O", 0.4588, 0.5196, 0.6885], ["Zr", 0.2968, 0.498, 0.9311], ["Zr", 0.8173, 0.02, 0.9351], ["O", 0.4902, 0.4995, 0.6353], ["O", 0.1631, 0.3373, 0.6362], ["O", 0.2102, 0.7384, 0.8431], ["O", 0.9677, 0.6477, 0.9148], ["O", 0.2374, 0.0907, 0.7477], ["Zr", 0.1264, 0.6586, 0.8856], ["Ga", 0.2705, 0.9798, 0.7195], ["Ga", 0.0257, 0.8095, 0.9402], ["O", 0.571, 0.8679, 0.7499], ["O", 0.0719, 0.5383, 0.7658], ["O", 0.1647, 0.5809, 0.6879], ["O", 0.3418, 0.6216, 0.74], ["O", 0.3367, 0.661, 0.9624], ["Zr", 0.3657, 0.8052, 0.7623], ["O", 0.9868, 0.9806, 0.6379], ["O", 0.3481, 0.3387, 0.9183], ["O", 0.8881, 0.3902, 0.6984], ["Zr", 0.7483, 0.9861, 0.6724], ["Zr", 0.0259, 0.839, 0.6617], ["Zr", 0.7929, 0.4781, 0.6695], ["O", 0.6462, 0.0731, 0.6922], ["O", 0.4877, 0.9863, 0.9639], ["O", 0.167, 0.8243, 0.6362], ["O", 0.3006, 0.8103, 0.9057]]}, "definitions": "The barrier for holes is the channel's valence edge less the insulator's, and that for electrons is the insulator's conduction edge less the channel's. By our own rule, the glass's valence edge passes over one filled level for every 20 anions, which in oxides usually puts it 0.2 to 0.7 eV under the highest, and with nitrogen can put it further. Its conduction edge passes over up to as many empty levels that are spread over fewer than ten atoms.", "run_times": ["r²SCAN and HSE06 on the channel's crystal (8 atoms): 8 s on 16 vCPUs (Intel Xeon).", "melt, quench and vibrations of the glass with PET-MAD, 6 runs (112 atoms): 2,018 to 3,136 s each on 4 vCPUs (AMD EPYC).", "r²SCAN relaxation of the glass in the DFT code, 6 runs (112 atoms): 100 to 1,210 s each on 16 vCPUs (AMD EPYC, Intel Xeon).", "levels of the glass in the DFT code, once with HSE06 and twice with dielectric-dependent PBE0, 6 runs (112 atoms): 332 to 694 s each on 16 vCPUs (AMD EPYC, Intel Xeon).", "melt and quench of the insulator on the channel with PET-MAD, 10 runs (278 atoms): 1,293 to 3,552 s each on 16 vCPUs (AMD EPYC).", "r²SCAN relaxation of the stack in the DFT code, 10 runs (374 atoms): 189 to 308 s each on 16 vCPUs (AMD EPYC, Intel Xeon)."]}